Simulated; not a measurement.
{"material": "Ta(110) on Ca-ended CaTiO₃(010) (orthorhombic perovskite structure)", "family": "metal films on oxides and halides", "design": {"metal": "Ta(110)", "substrate": "CaTiO3(010):Ca"}, "interface": "Ta(110) on Ca-ended CaTiO₃(010) (orthorhombic perovskite structure)", "metal_structure": "bcc", "model": "A clean film on a clean face, at 0 K. It is strained to a common cell with at least six of its atoms to a layer, and never to a smaller one or a multiple of that, even where the two lattices match, so it usually meets the face at many different sites. The work of adhesion is the work to part them, or twice the metal's surface energy if that is less. The contact angle follows from it by the Young–Dupré equation.", "method": "r²SCAN+rVV10 with PAW at 450 eV, in the DFT code. The learned potential PET-MAD searched for the face's reconstruction and the film's placing, and DFT relaxed the lowest that it found, with the ceramic's lower half held and the film's outer layers rigid. There is no dipole correction. Each material's crystal and surface energy, and an insulator's band edges, were calculated once beforehand, and aren't among this design's timed runs.", "check_against_measurements": {"summary": "The work of adhesion was compared with published wetting, mostly read at second hand (Harding 1970, Ogino 1973, Li 1992, Gladkikh 2015, and others). Nearly all is of liquid drops, whose works were divided by 0.78, the median ratio of the liquids' measured tensions to the calculated surface energies. On 46 pairs, changes were 0.73 J/m² off, against 0.84 for predicting none, but changes of substrate alone were no better than predicting none, and Fe, Co and Ni on silica came out about 1 J/m² too low. So the least change is supported only for a change of metal. A single contact angle, fitted to all pairs, does better, at 0.60. Pairs that reacted in the laboratory were left out, though some are allowed here, such as Ti on MgO. The angle was not scored, and the height and the barrier are unchecked. Three pairs that were found later, on Y₂O₃ and BaTiO₃, were missed by 0.4 to 0.6 J/m², and leave those figures nearly as they are. Only 16 of the listed crystals were compared, so the rest are unchecked, as are films of Sb, Bi and compounds.", "properties": {"work of adhesion": {"bar": "missed, with an error in a change of 0.73 J/m² where at most 0.45 was allowed, and 73% of signs right where 80% were needed", "least_change_taken_as_resolved": "0.8 J/m²"}}, "failed": {"a work of adhesion's change between two substrates": "an error in a change of 0.68 J/m², against a bar of 0.45 and 0.60 for predicting no change"}}, "warnings": ["This face's ending names its highest atoms, or an ionic crystal's highest cation, which needn't make up its whole outer plane.", "A barrier below about 1 eV may be no barrier at all, since r²SCAN's Fermi level stops near its own conduction edge, which lies up to 0.8 eV below HSE06's.", "There is no Hubbard U, and no spin unless the metal is a magnet, so electrons that pass to the oxide's cations are poorly described."], "work_of_adhesion_J_per_m2": 1.67, "work_to_part_J_per_m2": 1.67, "work_to_part_before_sides_relax_J_per_m2": 3.51, "work_to_part_by_PET_MAD_J_per_m2": 1.38, "given_back_as_sides_relax_J_per_m2": {"film": 0.82, "ceramic": 1.01}, "contact_angle_degrees": 115, "metal_surface_energy_J_per_m2": 2.86, "ceramic_surface_energy_mean_of_both_faces_J_per_m2": 1.47, "first_layer_above_highest_ceramic_atom_angstrom": 2.22, "first_layer_to_nearest_ceramic_atom": {"Ta–Ca": {"least_angstrom": 3.08, "mean_angstrom": 3.19, "film_atoms": 11, "film_atoms_near_the_least": 10, "near_means_within_angstrom": 0.35}, "Ta–O": {"least_angstrom": 1.96, "mean_angstrom": 2.75, "film_atoms": 11, "film_atoms_near_the_least": 6, "near_means_within_angstrom": 0.35}, "Ta–Ti": {"least_angstrom": 4.05, "mean_angstrom": 4.62, "film_atoms": 11, "film_atoms_near_the_least": 6, "near_means_within_angstrom": 0.35}}, "in_the_top_angstrom_of_a_cell_of_the_bare_face": "2 O and 2 Ca", "area_angstrom2": 87.2, "film_principal_strains": [0.0385, -0.0055], "angle_as_laid_between_film_shortest_in_plane_bond_and_face_shortest_repeat_degrees": 9.6, "k_mesh": [5, 2, 1], "electron_barrier_with_HSE06_edges_eV": 0.18, "ceramic_HSE06_gap_on_its_mesh_eV": 3.94, "barrier_range_over_the_middle_atoms_eV": 0.89, "barrier_definition": "The bulk's HSE06 conduction edge, lined up on the electrostatic potential at the slab's middle atoms, less the slab's r²SCAN+rVV10 Fermi level. The range is the span of those atoms' line-ups. That span is between single sites of a thin, relaxed slab, and isn't the mean's error. In 173 test designs the innermost atoms alone moved the mean by at most about 0.25 eV.", "bulk_HSE06_and_r2SCAN_edges_seconds_on_16_CPUs": 83, "crystals": ["CaTiO₃ is indexed in Pnma, with a = 5.435 Å, b = 7.608 Å, c = 5.350 Å, as DFT relaxed it. It started from the Crystallography Open Database's entry 1567488, which PET-MAD relaxed first."], "structure_relaxed_by_PET_MAD": {"cell_angstrom": [[0.0, 5.435, 0.0], [-16.051, 0.0, 0.0], [0.0, 0.0, 34.105]], "elements": ["Ca", "Ca", "Ca", "Ca", "Ca", "Ca", "O", "O", "O", "O", "O", "O", "O", "O", "O", "O", "O", "O", "Ti", "Ti", "Ti", "Ti", "Ti", "Ti", "O", "O", "O", "O", "O", "O", "Ca", "Ca", "Ca", "Ca", "Ca", "Ca", "O", "O", "O", "O", "O", "O", "O", "O", "O", "O", "O", "O", "Ti", "Ti", "Ti", "Ti", "Ti", "Ti", "O", "O", "O", "O", "O", "O", "Ca", "Ca", "Ca", "Ca", "Ca", "Ca", "O", "O", "O", "O", "O", "O", "O", "O", "O", "O", "O", "O", "Ti", "Ti", "Ti", "Ti", "Ti", "Ti", "O", "O", "O", "O", "O", "O", "Ca", "Ca", "Ca", "Ca", "Ca", "Ca", "O", "O", "O", "O", "O", "O", "O", "O", "O", "O", "O", "O", "Ti", "Ti", "Ti", "Ti", "Ti", "Ti", "O", "O", "O", "O", "O", "O", "Ta", "Ta", "Ta", "Ta", "Ta", "Ta", "Ta", "Ta", "Ta", "Ta", "Ta", "Ta", "Ta", "Ta", "Ta", "Ta", "Ta", "Ta", "Ta", "Ta", "Ta", "Ta", "Ta", "Ta", "Ta", "Ta", "Ta", "Ta", "Ta", "Ta", "Ta", "Ta", "Ta", "Ta", "Ta", "Ta", "Ta", "Ta", "Ta", "Ta", "Ta", "Ta", "Ta", "Ta"], "positions_angstrom": [[-7.908, 5.385, 18.911], [-2.792, 5.353, 18.788], [-13.39, 5.22, 18.925], [-10.701, 2.585, 18.901], [-5.219, 2.642, 18.815], [-0.117, 2.62, 18.905], [-7.381, 3.146, 19.321], [-2.484, 2.319, 19.249], [-12.98, 2.773, 19.267], [-5.559, 0.374, 19.231], [-0.586, -0.433, 19.31], [-11.117, 0.133, 19.265], [-9.203, 1.31, 17.601], [-3.891, 1.243, 17.267], [-14.63, 1.2, 17.643], [-9.461, 4.012, 17.61], [-4.12, 3.992, 17.46], [-14.846, 3.915, 17.526], [-8.031, 2.803, 17.171], [-2.677, 2.688, 17.152], [-13.4, 2.683, 17.254], [-10.678, 5.458, 17.251], [-5.358, 5.501, 17.168], [-16.042, 5.385, 17.181], [-6.864, 4.331, 16.941], [-1.484, 4.179, 16.949], [-12.18, 4.229, 17.02], [-6.537, 1.604, 16.968], [-1.178, 1.466, 17.001], [-11.876, 1.524, 16.984], [-7.99, 0.24, 15.246], [-2.669, 0.179, 15.244], [-13.307, 0.188, 15.284], [-5.364, 2.938, 15.25], [-0.029, 2.896, 15.255], [-10.778, 2.936, 15.278], [-8.437, 2.67, 15.338], [-3.02, 2.648, 15.268], [-13.763, 2.579, 15.344], [-10.308, 5.346, 15.347], [-5.004, 5.332, 15.267], [-15.649, 5.332, 15.335], [-6.482, 1.586, 13.706], [-1.111, 1.56, 13.694], [-11.822, 1.558, 13.709], [-6.925, 4.296, 13.681], [-1.54, 4.289, 13.688], [-12.248, 4.272, 13.725], [-10.704, -0.01, 13.379], [-5.363, -0.01, 13.363], [-16.062, -0.017, 13.359], [-8.018, 2.72, 13.354], [-2.666, 2.7, 13.355], [-13.374, 2.692, 13.377], [-9.594, 3.85, 13.115], [-4.236, 3.852, 13.108], [-14.934, 3.839, 13.131], [-9.138, 1.133, 13.134], [-3.789, 1.134, 13.11], [-14.484, 1.124, 13.12], [-8.072, 5.206, 11.477], [-2.721, 5.206, 11.477], [-13.422, 5.206, 11.477], [-10.655, 2.489, 11.477], [-5.304, 2.489, 11.477], [-16.006, 2.489, 11.477], [-7.612, 2.82, 11.477], [-2.262, 2.82, 11.477], [-12.963, 2.82, 11.477], [-5.764, 0.103, 11.477], [-0.414, 0.103, 11.477], [-11.115, 0.103, 11.477], [-9.155, 1.175, 9.913], [-3.805, 1.175, 9.913], [-14.506, 1.175, 9.913], [-9.571, 3.892, 9.913], [-4.22, 3.892, 9.913], [-14.921, 3.892, 9.913], [-8.01, 2.648, 9.607], [-2.66, 2.648, 9.607], [-13.361, 2.648, 9.607], [-10.715, 5.365, 9.607], [-5.365, 5.365, 9.607], [-0.014, 5.365, 9.607], [-6.899, 4.309, 9.255], [-1.549, 4.309, 9.255], [-12.25, 4.309, 9.255], [-6.476, 1.592, 9.255], [-1.126, 1.592, 9.255], [-11.827, 1.592, 9.255], [-7.931, 0.173, 7.539], [-2.58, 0.173, 7.539], [-13.281, 0.173, 7.539], [-5.445, 2.89, 7.539], [-0.094, 2.89, 7.539], [-10.795, 2.89, 7.539], [-8.463, 2.638, 7.677], [-3.112, 2.638, 7.677], [-13.814, 2.638, 7.677], [-10.263, 5.356, 7.677], [-4.913, 5.356, 7.677], [-15.614, 5.356, 7.677], [-6.558, 1.426, 6.039], [-1.208, 1.426, 6.039], [-11.909, 1.426, 6.039], [-6.817, 4.143, 6.039], [-1.466, 4.143, 6.039], [-12.167, 4.143, 6.039], [-10.6, 0.08, 5.876], [-5.249, 0.08, 5.876], [-15.95, 0.08, 5.876], [-8.126, 2.798, 5.876], [-2.776, 2.798, 5.876], [-13.477, 2.798, 5.876], [-9.534, 3.882, 5.5], [-4.183, 3.882, 5.5], [-14.884, 3.882, 5.5], [-9.192, 1.164, 5.5], [-3.841, 1.164, 5.5], [-14.542, 1.164, 5.5], [-4.0, 4.058, 21.81], [-2.519, 1.85, 21.244], [-0.82, 4.9, 21.251], [-7.16, 3.236, 21.265], [-5.506, 0.81, 21.261], [-9.987, 3.011, 21.907], [-8.362, 0.516, 21.922], [-12.915, 2.611, 21.254], [-11.162, 5.589, 21.252], [-15.711, 2.194, 21.93], [-14.071, 5.171, 21.924], [-3.273, 5.602, 23.882], [-1.845, 3.172, 23.834], [-0.382, 0.652, 23.972], [-6.163, 4.962, 23.839], [-4.742, 2.525, 23.883], [-9.116, 4.499, 24.004], [-7.631, 2.055, 23.968], [-12.03, 4.08, 23.881], [-10.574, 1.533, 23.992], [-14.949, 3.65, 24.003], [-13.483, 1.195, 23.995], [-4.007, 4.073, 26.275], [-2.548, 1.602, 26.275], [-1.089, 4.567, 26.275], [-6.926, 3.579, 26.275], [-5.466, 1.108, 26.275], [-9.844, 3.085, 26.275], [-8.385, 0.614, 26.275], [-12.762, 2.59, 26.275], [-11.303, 5.555, 26.275], [-15.681, 2.096, 26.275], [-14.222, 5.061, 26.275], [-3.277, 5.555, 28.605], [-1.818, 3.084, 28.605], [-0.359, 0.614, 28.605], [-6.196, 5.061, 28.605], [-4.737, 2.59, 28.605], [-9.114, 4.567, 28.605], [-7.655, 2.096, 28.605], [-12.033, 4.073, 28.605], [-10.574, 1.602, 28.605], [-14.951, 3.579, 28.605], [-13.492, 1.108, 28.605]]}, "structure_relaxed_by_DFT": {"cell_angstrom": [[0.0, 5.435, 0.0], [-16.051, 0.0, 0.0], [0.0, 0.0, 34.105]], "elements": ["Ca", "Ca", "Ca", "Ca", "Ca", "Ca", "O", "O", "O", "O", "O", "O", "O", "O", "O", "O", "O", "O", "Ti", "Ti", "Ti", "Ti", "Ti", "Ti", "O", "O", "O", "O", "O", "O", "Ca", "Ca", "Ca", "Ca", "Ca", "Ca", "O", "O", "O", "O", "O", "O", "O", "O", "O", "O", "O", "O", "Ti", "Ti", "Ti", "Ti", "Ti", "Ti", "O", "O", "O", "O", "O", "O", "Ca", "Ca", "Ca", "Ca", "Ca", "Ca", "O", "O", "O", "O", "O", "O", "O", "O", "O", "O", "O", "O", "Ti", "Ti", "Ti", "Ti", "Ti", "Ti", "O", "O", "O", "O", "O", "O", "Ca", "Ca", "Ca", "Ca", "Ca", "Ca", "O", "O", "O", "O", "O", "O", "O", "O", "O", "O", "O", "O", "Ti", "Ti", "Ti", "Ti", "Ti", "Ti", "O", "O", "O", "O", "O", "O", "Ta", "Ta", "Ta", "Ta", "Ta", "Ta", "Ta", "Ta", "Ta", "Ta", "Ta", "Ta", "Ta", "Ta", "Ta", "Ta", "Ta", "Ta", "Ta", "Ta", "Ta", "Ta", "Ta", "Ta", "Ta", "Ta", "Ta", "Ta", "Ta", "Ta", "Ta", "Ta", "Ta", "Ta", "Ta", "Ta", "Ta", "Ta", "Ta", "Ta", "Ta", "Ta", "Ta", "Ta"], "positions_angstrom": [[-7.879, 5.395, 18.896], [-2.764, 5.375, 18.753], [-13.379, 5.192, 18.898], [-10.718, 2.594, 18.862], [-5.239, 2.607, 18.778], [-0.108, 2.6, 18.912], [-7.391, 3.124, 19.325], [-2.497, 2.339, 19.302], [-12.984, 2.783, 19.279], [-5.531, 0.358, 19.286], [-0.564, -0.398, 19.308], [-11.119, 0.133, 19.271], [-9.198, 1.298, 17.599], [-3.874, 1.242, 17.278], [-14.611, 1.187, 17.646], [-9.458, 4.005, 17.612], [-4.124, 3.986, 17.481], [-14.869, 3.896, 17.52], [-8.036, 2.795, 17.171], [-2.68, 2.714, 17.116], [-13.408, 2.681, 17.216], [-10.666, 5.458, 17.232], [-5.334, 5.484, 17.118], [-16.029, 5.399, 17.178], [-6.846, 4.311, 16.945], [-1.508, 4.223, 16.944], [-12.18, 4.222, 17.012], [-6.532, 1.58, 16.977], [-1.164, 1.504, 17.01], [-11.877, 1.52, 16.975], [-7.978, 0.24, 15.245], [-2.646, 0.198, 15.219], [-13.296, 0.192, 15.273], [-5.382, 2.936, 15.228], [-0.038, 2.911, 15.25], [-10.778, 2.938, 15.267], [-8.436, 2.671, 15.345], [-3.034, 2.664, 15.284], [-13.776, 2.583, 15.351], [-10.294, 5.35, 15.354], [-4.983, 5.333, 15.284], [-15.64, 5.34, 15.344], [-6.478, 1.579, 13.71], [-1.118, 1.559, 13.706], [-11.822, 1.558, 13.715], [-6.917, 4.294, 13.692], [-1.54, 4.284, 13.69], [-12.247, 4.27, 13.729], [-10.697, -0.004, 13.384], [-5.36, -0.004, 13.354], [-16.047, -0.009, 13.367], [-8.025, 2.726, 13.366], [-2.662, 2.714, 13.353], [-13.371, 2.702, 13.378], [-9.593, 3.848, 13.108], [-4.237, 3.852, 13.1], [-14.934, 3.839, 13.123], [-9.135, 1.131, 13.125], [-3.789, 1.133, 13.106], [-14.485, 1.123, 13.111], [-8.072, 5.206, 11.477], [-2.721, 5.206, 11.477], [-13.422, 5.206, 11.477], [-10.655, 2.489, 11.477], [-5.304, 2.489, 11.477], [-16.006, 2.489, 11.477], [-7.612, 2.82, 11.477], [-2.262, 2.82, 11.477], [-12.963, 2.82, 11.477], [-5.764, 0.103, 11.477], [-0.414, 0.103, 11.477], [-11.115, 0.103, 11.477], [-9.155, 1.175, 9.913], [-3.805, 1.175, 9.913], [-14.506, 1.175, 9.913], [-9.571, 3.892, 9.913], [-4.22, 3.892, 9.913], [-14.921, 3.892, 9.913], [-8.01, 2.648, 9.607], [-2.66, 2.648, 9.607], [-13.361, 2.648, 9.607], [-10.715, 5.365, 9.607], [-5.365, 5.365, 9.607], [-0.014, 5.365, 9.607], [-6.899, 4.309, 9.255], [-1.549, 4.309, 9.255], [-12.25, 4.309, 9.255], [-6.476, 1.592, 9.255], [-1.126, 1.592, 9.255], [-11.827, 1.592, 9.255], [-7.931, 0.173, 7.539], [-2.58, 0.173, 7.539], [-13.281, 0.173, 7.539], [-5.445, 2.89, 7.539], [-0.094, 2.89, 7.539], [-10.795, 2.89, 7.539], [-8.463, 2.638, 7.677], [-3.112, 2.638, 7.677], [-13.814, 2.638, 7.677], [-10.263, 5.356, 7.677], [-4.913, 5.356, 7.677], [-15.614, 5.356, 7.677], [-6.558, 1.426, 6.039], [-1.208, 1.426, 6.039], [-11.909, 1.426, 6.039], [-6.817, 4.143, 6.039], [-1.466, 4.143, 6.039], [-12.167, 4.143, 6.039], [-10.6, 0.08, 5.876], [-5.249, 0.08, 5.876], [-15.95, 0.08, 5.876], [-8.126, 2.798, 5.876], [-2.776, 2.798, 5.876], [-13.477, 2.798, 5.876], [-9.534, 3.882, 5.5], [-4.183, 3.882, 5.5], [-14.884, 3.882, 5.5], [-9.192, 1.164, 5.5], [-3.841, 1.164, 5.5], [-14.542, 1.164, 5.5], [-4.007, 4.06, 21.8], [-2.522, 1.826, 21.266], [-0.827, 4.92, 21.25], [-7.155, 3.233, 21.268], [-5.509, 0.839, 21.284], [-9.999, 3.024, 21.887], [-8.341, 0.515, 21.921], [-12.891, 2.612, 21.25], [-11.192, 5.604, 21.248], [-15.744, 2.209, 21.939], [-14.06, 5.175, 21.908], [-3.296, 5.593, 23.885], [-1.845, 3.178, 23.794], [-0.404, 0.639, 23.949], [-6.176, 4.962, 23.802], [-4.726, 2.545, 23.884], [-9.124, 4.502, 23.968], [-7.619, 2.07, 23.946], [-12.032, 4.081, 23.817], [-10.58, 1.54, 23.958], [-14.943, 3.654, 23.972], [-13.488, 1.192, 23.97], [-4.008, 4.074, 26.178], [-2.549, 1.604, 26.178], [-1.09, 4.568, 26.178], [-6.927, 3.58, 26.178], [-5.468, 1.11, 26.178], [-9.845, 3.086, 26.178], [-8.386, 0.616, 26.178], [-12.764, 2.592, 26.178], [-11.304, 5.556, 26.178], [-15.682, 2.098, 26.178], [-14.223, 5.062, 26.178], [-3.279, 5.556, 28.508], [-1.819, 3.086, 28.508], [-0.36, 0.616, 28.508], [-6.197, 5.062, 28.508], [-4.738, 2.592, 28.508], [-9.116, 4.568, 28.508], [-7.656, 2.098, 28.508], [-12.034, 4.074, 28.508], [-10.575, 1.604, 28.508], [-14.952, 3.58, 28.508], [-13.493, 1.11, 28.508]]}, "notes_on_the_results": {"warnings": ["The ceramic's top, from which the height is taken, is at its highest O, and 0.22 Å above the bare face's. Of the atoms in its outer 1 Å, 6 of 6 O have risen by 0.17 to 0.23 Å and 2 of 6 Ca have sunk by 0.12 to 0.15 Å. The rest have kept their heights within 0.1 Å."]}, "run_times": ["search of a film's placings with PET-MAD (164 atoms): 220 s on 16 vCPUs (AMD EPYC).", "r²SCAN+rVV10 relaxation of a slab, 5 runs (44 to 164 atoms): 41 to 1,862 s each on 16 vCPUs (AMD EPYC, Intel Xeon).", "r²SCAN+rVV10 levels of a slab (164 atoms): 327 s on 16 vCPUs (Intel Xeon)."]}